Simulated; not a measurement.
{"formula": "CoP4O12", "space_group": "P2_1", "property": "band gap", "method": {"name": "HSE06, without phonons or spin–orbit coupling", "program": "dft", "known_error": "In our tests on 44 magnetic insulators of 3d metals, HSE06 missed the measured gap, mostly an edge of absorption, by 0.7 eV on average, and was usually too wide."}, "notes": ["Whether the gap is direct is judged in the zone of the magnetic cell, which is twice as large as the crystal's primitive cell and folds its bands.", "The remaining notes are on the crystal's structure and ground state.", "r²SCAN+U can choose the wrong magnetic order, or give one to a crystal that really has none."], "values": {"band_gap_eV": 1.4, "gap_type": "direct", "least_direct_gap_eV": 1.4, "sizes_of_the_largest_moments_within_atomic_spheres_μB": {"Co": 3.16, "O": 0.45}}, "structure": {"cell": {"a": 5.217, "b": 13.117, "c": 7.211, "beta": 100.1}, "sites": [["Co", "2a", 0.0058, -0.0011, 0.0108], ["P", "2a", 0.3263, 0.5943, 0.3748], ["P", "2a", 0.3775, 0.931, 0.3934], ["P", "2a", 0.4792, 0.3649, 0.9613], ["P", "2a", 0.4855, 0.1379, 0.9678], ["O", "2a", 0.1193, 0.5269, 0.2672], ["O", "2a", 0.1222, 0.9589, 0.274], ["O", "2a", 0.2008, 0.6925, 0.4242], ["O", "2a", 0.2236, 0.3747, 0.0236], ["O", "2a", 0.2288, 0.1269, 0.0275], ["O", "2a", 0.2888, 0.5763, 0.9339], ["O", "2a", 0.299, 0.9293, 0.9432], ["O", "2a", 0.3899, 0.8681, 0.5648], ["O", "2a", 0.4176, 0.7517, 0.0123], ["O", "2a", 0.4397, 0.3815, 0.7393], ["O", "2a", 0.4506, 0.1171, 0.7444], ["O", "2a", 0.476, 0.5398, 0.5537]], "relaxed_in": "r²SCAN+U (U = 2.3 eV on Co)", "starting_structure": "a calculated one from the Alexandria database"}, "ground_state": {"method": "r²SCAN+U", "program": "dft", "energy_above_hull_meV_per_atom": 88, "band_gap_eV": 0.65, "magnetic_order": "antiferromagnetic", "kind_of_order_is_decided_in_this_method": false}, "run_times": {"this_property": ["HSE06 single point with band energies (68 atoms, 6 k-points, bands at 6 k-points, spin-polarised): 3.2 min on 32 vCPUs (Intel Xeon)."]}}